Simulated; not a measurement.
{"formula": "Zr6InBi2", "space_group": "P-62m", "property": "optical response and colour of a metal", "method": {"name": "r²SCAN", "program": "dft", "known_error": "In our tests on 21 metals, its reflectance near 633 nm missed the measured one by 4 percentage points in the median, but by 19 to 28 in copper, TiN and AuAl₂, and in an earlier test by 38 in VN."}, "notes": ["The spectrum is that of independent particles, without local fields or spin–orbit coupling. The free electrons' damping isn't calculated, but taken as 0.1 eV. The transitions between bands are smeared by 0.1 eV, and their lifetimes, which would smooth peaks and dips, are left out.", "A reflectance is a flat surface's at normal incidence, and the colour is that of its mirror reflection in daylight. They and ε are means over polarisations. The film is free-standing and has that mean ε, and the sunlight is AM1.5G. The sphere is far smaller than the wavelength, and a value for a range is a mean over photon energy. The dip is the lowest clear local minimum from 390 to 750 nm, and its place is only rough.", "The lowest plasmon is taken as the first energy at which ε₁ rises through zero with an ε₂ under 2, or under 5 if that zero is sharp. The strongest peak of energy loss can lie far higher. Over 8 eV ε₁ often grazes zero, so the plasmon can be many eV wide, and another zero could have counted. Its energy hasn't been tested against measurement."], "values": {"unscreened_plasma_energy_of_free_electrons_eV": 2.07, "least_unscreened_plasma_energy_over_polarisations_eV": 1.46, "polarisation_of_plasmon_and_onset": "along c", "lowest_plasmon_eV": 15.95, "interband_onset_eV": null, "reflectance_percent": {"450 nm": 47, "550 nm": 42, "633 nm": 59, "650 nm": 60}, "permittivity_at_633_nm": {"ε1": -5.3, "ε2": 19}, "dip_in_reflectance": {"wavelength_nm": 520, "reflectance_percent": 40}, "interband_ε2": {"0.5 eV": 39, "0.75 eV": 34, "1 eV": 33, "1.25 eV": 33, "1.5 eV": 32, "2 eV": 17, "3 eV": 13, "5 eV": 7.9}, "plasmonic_quality_−ε1/ε2_at_633_nm": 0.29, "colour_CIELAB": {"L*": 73, "a*": 12, "b*": 0, "C*": 12}, "sunlight_absorbed_by_an_opaque_piece_percent": 46, "daylight_through_a_10_nm_film_percent": 33, "width_of_hyperbolic_range_eV": 0.0, "absorption_of_a_small_sphere_in_water_um2_per_um3": {"400 to 700 nm": 15, "700 to 1350 nm": 4.0}, "mean_interband_ε2_from_800_to_2500_nm": 33}, "structure": {"cell": {"a": 7.809, "c": 4.044}, "sites": [["Zr", "3f", 0.4031, 0, 0], ["Zr", "3g", 0.7492, 0, 0.5], ["In", "1a", 0, 0, 0], ["Bi", "2d", "1/3", "2/3", 0.5]], "relaxed_in": "r²SCAN", "starting_structure": "a calculated one from the Open Quantum Materials Database"}, "ground_state": {"method": "r²SCAN", "program": "dft", "energy_above_hull_meV_per_atom": 13, "magnetic_order": "none"}, "notes_on_the_results": {"notes": ["The free electrons' plasma energy is 2.07 eV (1.5 across c and 2.9 along c). The plasmon is given for light polarised along c, where the crystal conducts best. That polarisation's ε₁ first rises through zero at 0.59 eV, but with an ε₂ of 30 that is too damped to count as a plasmon. The lowest zero that is sharp, or has little loss, is the plasmon at 15.95 eV.", "Up to 8 eV, the mean ε₂ of the transitions between bands has local peaks of 16 at 2.8 eV and 10 at 6.6 eV. For light polarised along c, the ε₂ of the transitions between bands is already over 1 at 0.3 eV, the lowest energy that is looked at, so no onset is given. A clear window, in which it stays under 1 just above the plasmon, is looked for only where the plasmon lies under 5 eV.", "At 633 nm, depending on the polarisation, it reflects 60% across c and 56% along c, a contrast of 3 points by the unrounded values.", "Between 0.5 and 5 eV, a small sphere of it in water absorbs with its most prominent peak at 4.76 eV, where its cross-section for each volume is 57 μm² per μm³ and ε is −0.27 + 7.4i for the polarisation that absorbs most. The sphere's plasmon needs ε₁ near −3.5 and a small ε₂.", "From 5.16 eV to 5.63 eV, ε₁ is negative for one polarisation and positive for another, and that is the widest of several such stretches. But to count as hyperbolic it has to be larger in size than ε₂ in both, and no such range is 0.05 eV wide. Within that stretch it comes nearest at 5.27 eV, where ε is 1.2 + 9.5i across c and −1.1 + 9.4i along c."]}, "run_times": {"this_property": ["r²SCAN single point with independent-particle optics (9 atoms, 396 k-points, 148 bands, k·p interpolation between the k-points): 96 s on 4 vCPUs (AMD EPYC)."]}}